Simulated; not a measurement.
{"formula": "V4SnC2Sb", "space_group": "P-6m2", "property": "Mössbauer parameters", "of": {"nucleus": "119Sn"}, "method": {"name": "r²SCAN", "program": "dft", "known_error": "In our tests its isomer shifts missed 27 measured ones by 0.12 mm/s on average, and its splittings were typically a quarter off, and too large for tin(II)."}, "notes": ["The parameters are for atoms at rest. Velocities are for the γ ray of 23.87 keV. The splitting has the sign of eQVzz, for the excited level's tabulated quadrupole moment Q of −132 mb (Stone, IAEA, INDC(NDS)-0833, 2021).", "The hyperfine field rests on the calculated magnetic order, leaves out its orbital and dipolar parts, and isn't given as a value. At Sb in Pd₂MnSb it was 15% too large (Phys. Rev. C 13, OSTI 7362589).", "The isomer shift is against CaSnO₃ or SnO₂, from the density at the nucleus by a straight line that is fitted to the measured shifts of 27 sites. How well it ranks similar crystals hasn't been tested.", "Spin–orbit coupling is left out, which can move the gradients at and beside Sn and Sb. In our tests it moved some heavy elements' by next to nothing, and Bi's in Bi₂Se₃ by over half.", "The gradients are those of the magnetic state, whose order, uneven filling of the orbitals or slight distortion can give a site a gradient or an asymmetry that the structure's symmetry forbids.", "The remaining notes are on the crystal's structure and ground state.", "r²SCAN puts grey tin, the reference for Sn, about 0.1 eV per atom too far below white tin, the metal (against the real difference in Mehl et al., arXiv:2010.07168). So a metal's formation energy can be about 0.1 eV too high for each Sn atom, as our fit to measured intermetallics also finds, with a wide scatter. That changes its energy above the hull only where elemental Sn is a competing phase.", "r²SCAN can give a metal moments that are too large, or that the real one lacks, and can choose the wrong order."], "values": {"sites": {"Sn": {"isomer_shift_mm_per_s": 2.02, "quadrupole_splitting_mm_per_s": 2.35, "Vzz_1e21_V_per_m2": -28.3, "asymmetry": 0, "Vzz_axis": "along c", "contact_hyperfine_field_T": null}}}, "structure": {"cell": {"a": 3.139, "c": 12.736}, "sites": [["V", "2g", 0, 0, 0.3288], ["V", "2h", "1/3", "2/3", 0.1757], ["Sn", "1a", 0, 0, 0], ["C", "2i", "2/3", "1/3", 0.2524], ["Sb", "1d", "1/3", "2/3", 0.5]], "relaxed_in": "r²SCAN", "starting_structure": "a calculated one from the Open Quantum Materials Database"}, "ground_state": {"method": "r²SCAN", "program": "dft", "energy_above_hull_meV_per_atom": 90, "magnetic_order": "ferrimagnetic", "kind_of_order_is_decided_in_this_method": false}, "notes_on_the_results": {"notes": ["At Sn the calculation gives a contact hyperfine field of size 15.4 T.", "By Löwdin's projections, Sn's valence shell holds 1.45 s and 2.88 p electrons, of which the p orbital along the axis of Vzz holds 1.23 electrons, and the two across it 0.83 each on average. These counts move charge from anions to cations, so they compare only between sites with like neighbours, and to about 0.03 electron. In our tests such counts followed large changes of a gradient, but not always those of about 10%. In a few test crystals an s electron was worth about +3.6 mm/s of shift, and a p electron −0.4."]}, "run_times": {"this_property": ["r²SCAN single point with electric field gradients, 2 runs (8 atoms, spin-polarised): 42 s (2,000 k-points) and 56 s (4,732 k-points) on 16 vCPUs (AMD EPYC).", "r²SCAN single point (8 atoms, 1,024 k-points, spin-polarised): 2.1 min on 4 vCPUs (AMD EPYC).", "Together these used 35 vCPU-minutes."]}}